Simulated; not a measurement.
{"formula": "CdS", "space_group": "P6_3mc", "property": "relaxed structure and ground state", "method": {"name": "vdW-DF2", "program": "VASP 6.6.1", "in_general": "The crystal is relaxed with density functional theory in VASP, a plane-wave PAW code, using vdW-DF2, a nonlocal van der Waals functional, with spin. DFT starts from a learned potential's guess (PET-MAD or PET-OMat) where that lies near the starting structure, and from the starting structure too where the guess goes far. A few collinear magnetic orders are tried wherever a moment survives, and the relaxation keeps the starting symmetry unless such an order lowers it. All this is at 0 K, for perfectly ordered crystals, without zero-point energy, spin–orbit coupling or a Hubbard U. VASP gives the energies, forces and stresses, and our own optimiser moves the atoms and the cell, with the stress corrected for the finite cutoff."}, "structure": {"cell": {"a": 4.293, "c": 7.006}, "sites": [["Cd", "2b", "1/3", "2/3", 0], ["S", "2b", "1/3", "2/3", 0.3757]], "relaxed_in": "vdW-DF2", "starting_structure": "a measured one from the Crystallography Open Database", "before_relaxation": {"space_group": "P6_3mc", "cell": {"a": 4.15, "c": 6.737}, "sites": [["Cd", "2b", "1/3", "2/3", 0], ["S", "2b", "1/3", "2/3", 0.375]]}}, "values": {"volume_Å3_per_atom": 27.95, "density_g_per_cm3": 4.29, "formation_energy_eV_per_atom": -0.707, "band_gap_eV": 0.7, "least_direct_gap_eV": 0.7, "magnetic_order": "none"}, "measured": ["Measured at an unlisted temperature: a = 4.150 Å and c = 6.737 Å (Ulrich and Zachariasen, Zeitschrift für Kristallographie, 1925; COD 1011054). Cells that old were often given in kX units, and so may be 0.2% too short. The relaxed volume is 11.3% larger. In the measured cell, the relaxed fractional coordinates put every atom within 0.01 Å of its measured place."], "notes_on_the_results": {"notes": ["Relaxed CdS: space group P6_3mc, 4 atoms in the primitive cell, 27.95 Å³ per atom, 4.29 g/cm³", "Neighbours: Cd has 4 S at 2.63 Å [CdS₄ tetrahedron]. S has 4 Cd at 2.63 Å.", "Formation energy: −0.707 eV per atom, from hcp Cd (space group P6_3/mmc) and orthorhombic S₈ (space group Fddd).", "Magnetism: no moments survive from a start with parallel spins.", "Band gap (vdW-DF2): 0.70 eV, direct, at Γ."]}, "run_times": {"this_calculation": ["VASP, vdW-DF2 single point, 3 runs (4 atoms): from 21 s (75 k-points, spin-polarised, light settings) to 33 s (288 k-points) on 16 vCPUs (AMD EPYC), summing to 77 s.", "The learned potential PET-OMat, finite-difference Hessian to precondition DFT's relaxation (4 atoms): 8 s on 4 vCPUs (Intel Xeon).", "VASP, vdW-DF2 relaxation (4 atoms, 144 k-points, 3 steps): 1.9 min on 16 vCPUs (AMD EPYC).", "VASP, vdW-DF2 single point with band energies (4 atoms, 245 k-points, bands at 115 k-points): 60 s on 16 vCPUs (AMD EPYC).", "Together these used 67 vCPU-minutes."]}}